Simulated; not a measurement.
{"formula": "FeNi5Pd12", "space_group": "Cmmm", "property": "magnetic ground state among collinear orders", "method": {"name": "r²SCAN", "program": "dft", "known_error": "On metals of V to Ni other than oxides and halides in our tests, it told rightly whether a magnet has a net moment or is an antiferromagnet in 82 of 96, made strong magnets' net moments 14% too large on average, and gave moments to 13 of 22 that have no magnetic order. Its competing phases and elements may have used any of our builds. Put on one zero, their energies agreed within 0.13 meV per atom in nine of ten, but about one magnetic run in fifty ended in another state."}, "notes": ["The moments are spins alone, and a site's is that within a sphere whose radius is about 0.4 of its atom's shortest bond.", "A label such as Ni1 counts that element's sites, in the structure's order.", "Moments that are too large can reverse the polarisation's sign, as they do in iron.", "r²SCAN puts the magnetic metals Cr, Fe and Co too low in energy beside many of their compounds, so one that has been made can seem unstable, most of all where that element is among its competing phases.", "In our tests r²SCAN made most magnetic metals' net moments too large, a few by over half. A weak moment can be several times too large, and even a large one may not be real."], "caution": "Some of these results are doubtful; see the notes after them.", "structure": {"cell": {"a": 10.936, "b": 11.625, "c": 3.877}, "sites": [["Fe", "2a", 0, 0, 0], ["Ni", "2c", 0.5, 0, 0.5], ["Ni", "4i", 0, 0.3322, 0], ["Ni", "4j", 0, 0.1654, 0.5], ["Pd", "4g", 0.3457, 0, 0], ["Pd", "4h", 0.1588, 0, 0.5], ["Pd", "8p", 0.1572, 0.1664, 0], ["Pd", "8q", 0.1558, 0.333, 0.5]], "relaxed_in": "r²SCAN", "starting_structure": "a calculated one from the Alexandria database"}, "values": {"magnetic_order": "ferromagnetic", "kind_of_order_is_decided_in_this_method": true, "net_moment_μB_per_formula_unit": 11.99, "magnetisation_T": 0.57, "site_moments_μB": {"Fe": 3.49, "Ni1": 1.08, "Ni2": 1.06, "Ni3": 1.04, "Pd1": 0.31, "Pd2": 0.33, "Pd3": 0.33, "Pd4": 0.32}, "spin_polarisation_at_fermi_level_percent": -69, "list_of_orders": [{"order": "parallel spins", "energy_meV_per_magnetic_atom": 0}, {"order": "spins opposed in none of the Fe–Fe pairs at 3.88 Å and 3/4 at 7.97 Å", "energy_meV_per_magnetic_atom": 27}, {"order": "spins opposed in none of the Fe–Fe pairs at 3.88 Å and all at 7.97 Å", "energy_meV_per_magnetic_atom": 32}, {"order": "spins opposed in none of the Fe–Fe pairs at 3.88 Å and half at 7.97 Å", "energy_meV_per_magnetic_atom": 36}, {"order": "spins opposed in all of the Fe–Fe pairs at 3.88 Å and half at 7.97 Å", "energy_meV_per_magnetic_atom": 73}]}, "ground_state": {"method": "r²SCAN", "program": "dft", "energy_above_hull_meV_per_atom": 2}, "notes_on_the_results": {"notes": ["By their coarse meshes of k-points, the list's energies can be several meV off.", "The polarisation is averaged over about 0.1 eV, and is negative since it favours the minority spin.", "This is the lowest state found from nine collinear starts. The list's distances and energies, per Fe or Ni atom, are from rougher runs with fewer k-points, on the structure relaxed from parallel spins. With the two compared states relaxed and with the full k-points, the best other state of short period (spins opposed in none of the pairs at 3.88 Å and all at 7.97 Å) lies 30 meV per Fe or Ni atom higher. An order that turns over less often, as with two layers up and two down, or unevenly, as with one spin in four, lies closer to parallel spins, at +27 meV per Fe or Ni atom in the rougher runs, but isn't counted as the best other state. The list leaves out further states, from +82 up."]}}